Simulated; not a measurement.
{"material": "amorphous SiO₂/largely crystalline HfO₂ with an oxide layer of 50% Sc and 50% Y", "family": "dipole layers between amorphous silica and largely crystalline hafnia", "design": {"dopant": "Y", "codopant": "Sc", "share": 50}, "added_cations_1e14_per_cm2": {"Sc": 3.63, "Y": 3.63}, "method": "Learned potentials made this structure. NEP89 quenched the two films, and PET-MAD relaxed them, and then, with every mass set to 25 u, melted the middle of the stack at 5000 K, held it at 3200 K for 4.5 ps, cooled it to 1400 K in 9 ps and then to 100 K, and relaxed it. r²SCAN at 500 eV (PAW, Γ point, dipole correction) then relaxed it for up to 12 steps, towards 0.12 eV/Å. Atoms tagged 0 stayed where the potentials put them, and those tagged 2 moved as one body. The undoped stacks' and crystalline oxides' values were calculated beforehand in the DFT code, with the same PAW files. A threshold shift is the vacuum step of a blank, which is the same stack with a layer of HfO₂, less this stack's.", "check_against_measurements": "This method missed its check: for six elements, differences between mean shifts were 0.32 V off, where 0.25 was allowed and predicting no change gives 0.44. That supports a large change's direction, and not its size. The other quantities are unchecked. Measured with Sc alone, in other stacks: −0.05 V for a whole film of its oxide, with fixed charge taken out (Adachi et al., ECS Transactions 11(4), 157, 2007). Measured with Y alone, in other stacks: −0.14 V for 0.1 nm of its oxide, and −0.22 V for 0.7 nm (Zheng et al., IEEE Transactions on Electron Devices, 2022).", "limits": "There is no silicon channel, gate metal or fixed charge, and the layer was put at the interface by hand. The potentials have no explicit long-range electrostatics. PET-MAD's energies favour large dipoles more than r²SCAN's do, so it probably exaggerates differences between layers. The slab's free faces can set its gap. The melt's height is fixed by an assumed volume for each oxide, which the added thickness mostly repeats.", "note": "This is one small glass. Its step scatters from glass to glass by 0.6 to 1.2 V, depending on the layer, so only the mean of many is a prediction. A state's shares are as the DFT code divides it among the atoms, and another division would give other shares.", "zero_of_the_shifts": "The blank only adds HfO₂ to HfO₂, which should shift nothing, yet its vacuum step lies 0.26 ± 0.05 V from that of the stack with no layer, for an unknown cause. So the zero of these shifts is unsure by about that much, and those from the blank were mostly more negative than the measured ones.", "threshold_shift_of_all_cells_V": {"mean": -0.287, "standard_error": 0.081, "cells": 128, "mean_from_the_stack_with_no_layer": -0.023}, "r2SCAN": {"vacuum_step_hafnia_less_silica_eV": -0.518, "slab_gap_eV": 3.942, "highest_filled_state_shares": {"O": 0.95, "Si": 0.0, "Hf": 0.05, "Y": 0.0, "Sc": 0.0}, "lowest_empty_state_shares": {"O": 0.43, "Si": 0.08, "Hf": 0.06, "Y": 0.04, "Sc": 0.39}, "threshold_shift_V": -1.178, "largest_force_left_eV_per_angstrom": 0.105, "dopants": {"Sc": {"effective_coordination_number": 4.52, "oxygen_bond_angstrom": 2.067, "share_of_its_oxygens_on_Si": 0.71, "share_of_its_oxygens_on_Hf": 0.47}, "Y": {"effective_coordination_number": 5.34, "oxygen_bond_angstrom": 2.266, "share_of_its_oxygens_on_Si": 0.55, "share_of_its_oxygens_on_Hf": 0.5}}, "Si_O_Si_bridges": 40, "oxygens_on_one_Si": 16, "O_O_bonds": 0}, "structure_from_the_learned_potentials": {"cell_angstrom": [10.5, 10.5, 29.0], "elements": "O O O O O Si Si O O O O O O O Si O O Si O O O Si Si Si Si O O Si O O O Si O Si O O O O O O O Si O O O Si O Si O O Si Si O O Si O Si O O Si Si O O O Si O Si O O Si O Si O O O O Hf Hf O Hf Hf O O O O O O O O Hf O O Hf Hf O Hf O Hf Hf O O O Hf O Hf Hf O Hf O Hf O O O O Hf O Hf Hf O Hf O Hf O Hf O O O O O O O O O O O O O O O Hf Hf Hf O O O O O O Y O O Y Sc Sc Y O O Sc O O Sc O O Y", "tags": "00010000110000011110000101110100111110010010011010111110110100111001111021121221221111122221212221111121122211212212122211121112221211222121211211111111111111111111", "positions_angstrom": [[8.595, 2.858, 5.192], [7.49, 2.323, 7.502], [4.572, 2.184, 7.787], [3.604, 3.673, 12.424], [8.938, 7.068, 8.444], [7.246, 3.088, 6.093], [4.482, 1.883, 6.198], [7.182, 4.684, 6.376], [10.077, 4.633, 13.316], [5.272, 10.454, 9.091], [0.291, 10.341, 7.857], [3.583, 8.041, 5.74], [9.866, 8.601, 6.15], [5.073, 6.066, 6.304], [10.054, 2.414, 5.794], [2.994, 0.184, 12.604], [5.753, 3.196, 16.288], [4.733, 1.537, 9.253], [3.974, 8.327, 12.83], [5.875, 2.416, 5.513], [7.478, 7.368, 6.342], [3.532, 6.531, 6.344], [8.811, 2.454, 8.424], [5.145, 7.233, 12.658], [6.568, 6.095, 6.879], [1.089, 2.62, 13.178], [9.994, 9.436, 10.218], [6.236, 2.214, 15.087], [2.935, 6.519, 7.865], [3.333, 4.738, 9.929], [10.207, 0.818, 5.456], [3.209, 9.513, 6.328], [2.022, 5.557, 12.21], [10.354, 9.065, 11.744], [3.409, 8.946, 10.459], [5.228, 0.95, 14.759], [9.006, 1.183, 9.383], [2.65, 5.409, 5.531], [6.499, 6.269, 8.5], [5.395, 2.264, 10.496], [4.184, 0.282, 5.952], [2.167, 3.931, 6.072], [1.02, 5.864, 9.519], [8.343, 9.506, 7.969], [10.048, 2.59, 7.404], [8.048, 5.776, 9.098], [7.545, 1.444, 15.582], [9.527, 10.202, 8.866], [8.206, 4.236, 15.248], [0.786, 3.398, 5.368], [3.414, 4.999, 11.513], [2.92, 9.196, 11.972], [10.454, 8.035, 17.967], [4.667, 6.003, 11.739], [9.046, 0.694, 13.604], [2.064, 4.099, 7.706], [3.715, 9.956, 9.26], [2.466, 6.465, 19.684], [1.741, 9.798, 5.732], [9.111, 5.343, 14.498], [8.673, 8.107, 7.174], [3.147, 9.31, 7.93], [8.969, 2.117, 12.775], [7.961, 6.06, 13.465], [7.991, 6.943, 12.094], [3.262, 2.797, 5.667], [2.335, 5.307, 8.777], [8.254, 6.017, 10.747], [8.509, 4.186, 8.924], [10.2, 3.147, 12.526], [3.189, 0.972, 9.649], [0.245, 10.005, 6.266], [3.891, 2.7, 23.741], [5.013, 2.856, 20.143], [4.618, 4.53, 18.11], [1.45, 2.699, 23.802], [9.222, 0.935, 19.631], [2.599, 4.448, 23.376], [9.099, 7.948, 21.787], [0.984, 9.732, 17.918], [0.01, 6.198, 22.277], [9.14, 9.703, 23.738], [2.084, 4.224, 18.314], [1.407, 4.168, 15.769], [4.933, 7.771, 18.042], [7.882, 1.984, 18.525], [6.131, 3.094, 13.732], [9.139, 2.702, 23.74], [6.698, 2.7, 23.794], [2.598, 0.948, 23.375], [6.379, 0.951, 21.976], [4.994, 6.18, 20.142], [7.845, 4.45, 23.369], [3.393, 4.73, 19.741], [1.449, 9.696, 23.8], [0.012, 2.7, 22.271], [9.102, 0.956, 21.784], [3.193, 3.679, 16.697], [3.899, 0.518, 16.414], [8.012, 9.789, 19.59], [4.708, 9.187, 15.716], [9.948, 1.016, 14.934], [2.598, 7.947, 23.377], [2.008, 10.218, 16.209], [6.448, 9.305, 18.461], [5.26, 6.2, 22.267], [6.375, 4.451, 21.978], [7.846, 7.949, 23.369], [7.441, 9.025, 16.757], [5.801, 2.554, 18.42], [3.851, 0.951, 21.79], [1.389, 8.6, 12.006], [6.699, 6.201, 23.793], [3.892, 9.703, 23.747], [9.271, 8.03, 19.641], [3.85, 7.954, 21.79], [3.687, 8.07, 19.7], [7.848, 0.951, 23.367], [1.127, 0.949, 21.986], [0.014, 9.698, 22.271], [7.52, 7.339, 18.985], [9.097, 4.35, 19.598], [2.66, 9.519, 18.836], [5.261, 2.7, 22.268], [6.088, 6.081, 16.482], [9.744, 4.3, 17.769], [10.118, 2.713, 20.172], [1.125, 4.451, 21.99], [1.451, 6.198, 23.808], [3.894, 6.2, 23.744], [9.992, 6.302, 15.368], [6.699, 9.701, 23.795], [3.926, 4.841, 15.1], [5.21, 9.401, 20.128], [9.096, 4.456, 21.785], [3.847, 4.454, 21.787], [9.14, 6.199, 23.749], [10.496, 9.73, 20.04], [1.127, 7.944, 21.988], [4.393, 7.248, 16.035], [5.26, 9.701, 22.272], [6.166, 5.969, 18.473], [5.676, 0.502, 17.629], [6.376, 7.951, 21.978], [5.412, 6.802, 14.174], [9.436, 7.748, 12.114], [7.168, 4.359, 19.025], [2.993, 2.055, 15.237], [1.514, 0.762, 14.259], [7.774, 10.244, 13.586], [10.372, 3.67, 11.029], [0.742, 5.912, 17.183], [6.719, 9.937, 15.3], [2.183, 4.271, 13.976], [9.226, 2.486, 16.608], [3.769, 2.024, 17.74], [2.583, 6.928, 16.531], [6.085, 4.93, 14.86], [6.586, 7.734, 12.017], [10.229, 10.326, 12.753], [0.211, 5.581, 11.196], [9.984, 6.139, 20.039], [10.326, 0.89, 17.91], [4.689, 1.874, 12.478]]}, "structure_after_r2SCAN": {"cell_angstrom": [10.5, 10.5, 29.0], "elements": "O O O O O Si Si O O O O O O O Si O O Si O O O Si Si Si Si O O Si O O O Si O Si O O O O O O O Si O O O Si O Si O O Si Si O O Si O Si O O Si Si O O O Si O Si O O Si O Si O O O O Hf Hf O Hf Hf O O O O O O O O Hf O O Hf Hf O Hf O Hf Hf O O O Hf O Hf Hf O Hf O Hf O O O O Hf O Hf Hf O Hf O Hf O Hf O O O O O O O O O O O O O O O Hf Hf Hf O O O O O O Y O O Y Sc Sc Y O O Sc O O Sc O O Y", "tags": "00010000110000011110000101110100111110010010011010111110110100111001111021121221221111122221212221111121122211212212122211121112221211222121211211111111111111111111", "positions_angstrom": [[8.595, 2.858, 5.192], [7.49, 2.323, 7.502], [4.572, 2.184, 7.787], [3.565, 3.441, 12.317], [8.938, 7.068, 8.444], [7.246, 3.088, 6.093], [4.482, 1.883, 6.198], [7.182, 4.684, 6.376], [10.034, 4.419, 13.263], [5.35, 10.405, 8.967], [0.291, 10.341, 7.857], [3.583, 8.041, 5.74], [9.866, 8.601, 6.15], [5.073, 6.066, 6.304], [10.054, 2.414, 5.794], [3.024, -0.016, 12.584], [5.714, 2.986, 16.236], [4.833, 1.486, 9.221], [3.916, 8.064, 12.786], [5.875, 2.416, 5.513], [7.478, 7.368, 6.342], [3.532, 6.531, 6.344], [8.811, 2.454, 8.424], [5.148, 7.034, 12.653], [6.568, 6.095, 6.879], [1.05, 2.406, 13.102], [9.974, 9.401, 10.193], [6.199, 2.01, 15.033], [2.935, 6.519, 7.865], [3.348, 4.702, 9.89], [10.207, 0.818, 5.456], [3.209, 9.513, 6.328], [2.018, 5.365, 12.188], [10.371, 8.946, 11.68], [3.578, 8.851, 10.43], [5.199, 0.75, 14.697], [9.005, 1.178, 9.375], [2.65, 5.409, 5.531], [6.499, 6.269, 8.5], [5.537, 2.174, 10.458], [4.184, 0.282, 5.952], [2.167, 3.931, 6.072], [1.012, 5.816, 9.531], [8.343, 9.506, 7.969], [10.048, 2.59, 7.404], [8.053, 5.76, 9.079], [7.516, 1.254, 15.528], [9.527, 10.202, 8.866], [8.156, 4.07, 15.179], [0.786, 3.398, 5.368], [3.415, 4.823, 11.493], [2.957, 9.02, 11.911], [10.365, 7.815, 17.916], [4.711, 5.758, 11.781], [9.032, 0.495, 13.589], [2.064, 4.099, 7.706], [3.814, 9.898, 9.246], [2.348, 6.222, 19.575], [1.741, 9.798, 5.732], [9.087, 5.163, 14.442], [8.673, 8.107, 7.174], [3.147, 9.31, 7.93], [8.932, 1.904, 12.732], [7.995, 5.942, 13.409], [7.993, 6.851, 12.07], [3.262, 2.797, 5.667], [2.335, 5.307, 8.777], [8.248, 5.939, 10.72], [8.522, 4.176, 8.895], [10.16, 2.938, 12.467], [3.323, 0.902, 9.725], [0.245, 10.005, 6.266], [3.731, 2.484, 23.695], [4.886, 2.652, 20.08], [4.53, 4.308, 18.056], [1.289, 2.483, 23.756], [9.128, 0.718, 19.578], [2.439, 4.232, 23.33], [8.939, 7.732, 21.742], [0.89, 9.517, 17.868], [-0.15, 5.982, 22.232], [8.98, 9.487, 23.692], [2.002, 3.97, 18.247], [1.347, 3.946, 15.701], [4.822, 7.542, 17.995], [7.803, 1.787, 18.476], [6.085, 2.9, 13.687], [8.979, 2.486, 23.694], [6.538, 2.484, 23.749], [2.438, 0.732, 23.329], [6.218, 0.735, 21.931], [4.861, 5.954, 20.097], [7.685, 4.234, 23.323], [3.291, 4.488, 19.688], [1.289, 9.48, 23.754], [-0.148, 2.484, 22.226], [8.941, 0.74, 21.738], [3.131, 3.472, 16.641], [3.849, 0.322, 16.339], [7.91, 9.578, 19.521], [4.642, 8.989, 15.67], [9.935, 0.841, 14.906], [2.438, 7.731, 23.332], [1.954, 10.044, 16.179], [6.335, 9.082, 18.433], [5.1, 5.984, 22.222], [6.214, 4.235, 21.932], [7.685, 7.733, 23.324], [7.343, 8.76, 16.724], [5.722, 2.366, 18.377], [3.691, 0.735, 21.744], [1.413, 8.464, 11.84], [6.538, 5.985, 23.747], [3.731, 9.487, 23.701], [9.17, 7.81, 19.584], [3.69, 7.738, 21.745], [3.561, 7.827, 19.656], [7.688, 0.735, 23.321], [0.967, 0.733, 21.94], [-0.146, 9.482, 22.225], [7.408, 7.122, 18.959], [8.987, 4.136, 19.556], [2.533, 9.28, 18.819], [5.101, 2.484, 22.223], [5.988, 5.843, 16.464], [9.653, 4.118, 17.733], [10.002, 2.503, 20.126], [0.965, 4.235, 21.944], [1.291, 5.982, 23.762], [3.734, 5.984, 23.698], [9.984, 6.102, 15.318], [6.539, 9.485, 23.75], [3.871, 4.641, 15.032], [5.087, 9.167, 20.07], [8.936, 4.24, 21.739], [3.687, 4.238, 21.742], [8.98, 5.983, 23.703], [10.379, 9.514, 19.986], [0.966, 7.728, 21.943], [4.327, 7.053, 15.997], [5.1, 9.485, 22.226], [6.06, 5.76, 18.446], [5.626, 0.276, 17.548], [6.216, 7.735, 21.933], [5.432, 6.632, 14.171], [9.438, 7.652, 12.06], [7.055, 4.14, 18.985], [2.955, 1.874, 15.157], [1.486, 0.56, 14.21], [7.784, 10.012, 13.582], [10.332, 3.492, 10.976], [0.686, 5.704, 17.153], [6.681, 9.734, 15.291], [2.156, 4.032, 13.929], [9.181, 2.295, 16.579], [3.729, 1.815, 17.666], [2.515, 6.721, 16.469], [6.034, 4.724, 14.839], [6.559, 7.598, 11.997], [10.249, 10.153, 12.744], [0.192, 5.399, 11.189], [9.866, 5.924, 20.005], [10.242, 0.686, 17.868], [4.705, 1.685, 12.387]]}, "run_times": ["melt and quench of 2 cells with the learned potential PET-MAD, 64 runs (164 atoms): 2,066 to 5,312 s each on 4 vCPUs (AMD EPYC, Intel Xeon).", "r²SCAN relaxation, 128 runs (164 atoms): 88 to 698 s each on 16 vCPUs (AMD EPYC, Intel Xeon).", "HSE06 single point, 4 runs (164 atoms): 453 to 908 s each on 16 vCPUs (AMD EPYC, Intel Xeon)."]}